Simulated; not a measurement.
{"formula": "CsLaP4O12", "space_group": "P2_1", "property": "the gap and the moments in a hybrid functional", "method": {"name": "a hybrid functional, starting from the crystal as relaxed in r²SCAN", "program": "dft", "settings": {"hybrid": "PBE0"}, "run_in": "PBE0", "as_run": ["The DFT code calculated the crystal as relaxed in r²SCAN, with no atom moved, in PBE0, which has 25% exact exchange at every range, with the rest of exchange and correlation from PBE."], "in_general": "Bands and any moments are made self-consistent in the hybrid from the ground state's magnetic order, with atoms held and without spin–orbit coupling. The less a crystal screens, the more exact exchange it needs. In our tests against 125 nonmagnetic solids' measured gaps, HSE06 was mostly nearer where PBE0 gave under 5 eV, which averaged 0.5 too wide. PBE0 was nearer above. Beyond 6.5 eV both fell short. The DFT code gives the levels and the moments, and our own scripts find the band edges among them."}, "notes": ["The DFT code calculated the crystal as relaxed in r²SCAN, with no atom moved, in PBE0, which has 25% exact exchange at every range, with the rest of exchange and correlation from PBE."], "values": {"band_gap_by_PBE0_in_eV": 7.94}, "structure": {"cell": {"a": 7.262, "b": 9.34, "c": 8.883, "beta": 99.41}, "sites": [["Cs", "2a", 0.173, 0.0025, 0.1777], ["La", "2a", 0.2968, 0.837, 0.6973], ["P", "2a", 0.1479, 0.4621, 0.5441], ["P", "2a", 0.1956, 0.41, 0.2278], ["P", "2a", 0.4158, 0.6111, 0.072], ["P", "2a", 0.4392, 0.2299, 0.6267], ["O", "2a", 0.0038, 0.8674, 0.8161], ["O", "2a", 0.0355, 0.8883, 0.4897], ["O", "2a", 0.1591, 0.5979, 0.6316], ["O", "2a", 0.2281, 0.4917, 0.3893], ["O", "2a", 0.2291, 0.5382, 0.1157], ["O", "2a", 0.2926, 0.3546, 0.6406], ["O", "2a", 0.3445, 0.2999, 0.2312], ["O", "2a", 0.3458, 0.0893, 0.5931], ["O", "2a", 0.3557, 0.6826, 0.924], ["O", "2a", 0.424, 0.783, 0.4676], ["O", "2a", 0.427, 0.0068, 0.9102], ["O", "2a", 0.4559, 0.7346, 0.1984]], "relaxed_in": "r²SCAN", "starting_structure": "a measured one from the Crystallography Open Database"}, "notes_on_the_results": {"notes": ["Band gap (PBE0): 7.94 eV, direct, at Γ. The valence bands are as high at a point near k = (0.2, 0.25, 0.3), to within 0.01 eV. r²SCAN's own gap is 6.07 eV, and direct, at a point near k = (0.16, 0.22, 0.4). Here k is in the reciprocal axes of the conventional cell."]}, "run_times": {"this_calculation": ["PBE0 single point with band energies (36 atoms, 12 k-points, bands at 9 k-points): 94 s on 16 vCPUs (AMD EPYC)."]}}